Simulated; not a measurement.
{"film": "amorphous In–Ga–Zn oxide (In:Ga:Zn = 3:2:1)", "defect": "an oxygen vacancy", "method": "Plane-wave PAW DFT in VASP 6.6.1, with the potentials In_d, Ga_d_GW, Zn, O and H, at 450 eV, in a periodic amorphous cell of about 72 metal atoms, made self-consistent at the one k-point (¼, ¼, ¼). Each run begins with a rough one in PBEsol, which in a charged cell gives a BRMIX warning, as it starts from neutral atoms. Every run is a single point at a structure that r²SCAN relaxed in our DFT code, in a cell that a learned potential had quenched. A defect's structure is a minimum from a search about one site. It needn't be the lowest there, nor its charge the stable one. The cell has one defect for about 100 O, and a uniform background cancels any charge. Its O are matched to the perfect film's by the least movement, which also names any vacant site, and a distance from the defect is from the nearest of that site and its H. r²SCAN and LAK are meta-GGAs, and HSE06 is a screened hybrid. A quadrupole coupling, as NMR sees it, is C_Q = eQV_zz/h, where V_zz is the largest principal value in size of the electric field gradient at the nucleus, with the atoms at rest and no spin. η is that tensor's asymmetry, from 0 to 1, and near 1 the sign of C_Q means little. Q is 2.85783 for ²H, −25.58 for ¹⁷O, 772 for ¹¹⁵In, 107 for ⁷¹Ga and 122 for ⁶⁷Zn, in mb (Pyykkö, Mol. Phys. 116, 1328, 2018), the last good to 8%. The cores are frozen, so their polarisation is left out. The atoms described are any H, any hydroxyl's O, the nearest metal to any H on metal and, where electrons are trapped, the nearby metal or pair of metals whose spheres gain most s electrons in r²SCAN. Beside an H, those must also match the metals that hold the electrons in our DFT code. If that leaves no O or no metal, the most changed one is added, which is that within 4 Å whose 1s level the defect moves most, up or down. In, Ga and Zn count as bonded to O within 2.65, 2.35 and 2.5 Å, and to H within 2.45, 2.2 and 2.25, and H to O within 1.3.", "film's_making": "The film is modelled by 8 cubic, periodic and stoichiometric cells of 174 atoms, with no surface and no hydrogen of their own. A learned potential cooled each from a melt, at 10 K/ps from 1,900 to 700 K, at no pressure. r²SCAN relaxed the cells to zero pressure, though a cube keeps a shear stress of about 1 GPa, and aged them: it put a vacancy (neutral, and +2) or a proton at each O, or a hydride beside each metal atom, relaxed, undid that and relaxed again, and kept any form that was over 0.04 eV lower with no O–O or metal–metal bond. A wider search can still find lower ones. A sputtered or ALD film isn't made so, and its structure may differ.", "known_errors": "Against PySCF's r²SCAN with all electrons in 11 small molecules, the gradients at In, Ga and Zn were on average 10 to 12% too small with the usual potentials, and 2 to 4% with semicore ones, which free the next s and p shells. With either they were about 4% too small at O, and 3% too large at H. In four cells of amorphous InGaZnO₄, semicore potentials raised In's by 10%, Ga's by 9% and Zn's by 4%. No value here is corrected for that. In five defects' cells with the usual potentials, a cutoff of 600 eV or four k-points moved an element's in r²SCAN by under 1% on average. No larger cell was tried, and no second code has repeated a film.", "lab_check": "Against seven measured couplings of Zn, Ga and O in crystalline oxides and hydroxides, r²SCAN's median miss was 20%, which misses our bar of 15%, LAK's 20% and HSE06's 18%. r²SCAN's were 20 to 26% too small at three Ga, 43% at the one Zn, and up to 17% too large at three O. With semicore potentials, which we tried afterwards, its median miss was 18%. We found none at In or H, or in a film.", "series": "Quadrupole couplings: oxygen vacancies in amorphous In–Ga–Zn oxide (In:Ga:Zn = 3:2:1)", "cell": {"name": "cell 5, site 73", "atoms_with_no_defect": "In36 Ga24 Zn12 O102", "side_Å": 12.98, "film's_density_g/cm³": 6.15}, "charge": "0", "metals_about_the_vacant_site_in_the_perfect_film": "In2Ga", "atoms_within_4_Å_of_the_defect_or_described_below,_by_their_numbers_in_this_cell,_xyz_in_Å": "the vacant site: 0.00 0.00 0.00; In 27: 0.14 1.40 -1.02; In 1: -0.68 0.23 1.72; Ga 42: 1.52 -1.43 -1.57; O 96: -2.56 -0.20 0.76; O 76: 1.89 0.30 -1.96; O 92: 1.73 -2.16 0.07; O 117: 1.91 2.19 0.09; O 145: -0.58 -2.00 2.14; Ga 53: 1.26 -2.03 1.90; O 163: 1.48 -0.33 2.66; O 141: -0.04 -1.98 -2.34; O 88: -0.88 0.77 -2.99; O 168: -1.70 2.51 -1.30; Ga 40: -1.54 -0.95 -2.83; Zn 62: -2.85 -2.04 0.04; O 124: 0.17 2.34 2.64; In 4: -3.13 1.81 -0.09; In 2: 2.17 1.83 2.25; O 159: -2.87 -1.65 -1.85; In 12: 3.59 1.05 -0.77; O 136: 0.73 3.26 -2.15", "about_this_form": ["In r²SCAN this form's highest filled level lies 0.3 to 0.7 eV under the conduction edge. "], "nuclei": [{"nucleus": "¹⁷O of atom 136", "is": "the most changed O within 4 Å", "neighbours_(and_how_many_O_each_metal_has)": "Ga at 1.86 Å (4 O), Ga at 1.98 Å (5 O), In at 2.18 Å (6 O), In at 2.26 Å (5 O)", "from_the_defect_Å": 3.97, "in_the_perfect_film": "Ga at 1.86 Å (4 O), Ga at 2.02 Å (5 O), In at 2.12 Å (6 O), In at 2.18 Å (6 O)", "moved_from_there_Å": 0.2, "in_the_perfect_film_in_r²SCAN": {"C_Q_MHz": -1.94, "η": 0.78}, "C_Q_MHz": {"r²SCAN": -2.05, "LAK": -1.98, "HSE06": -2.1}, "η": {"r²SCAN": 0.58, "LAK": 0.58, "HSE06": 0.59}}, {"nucleus": "¹¹⁵In of atom 1", "is": "a metal with a share of the trapped electrons", "neighbours": "O at 2.15, 2.25, 2.27, 2.42 and 2.46 Å; nearest metal Ga at 2.98 Å", "from_the_defect_Å": 1.86, "in_the_perfect_film": "O at 2.11, 2.14, 2.18, 2.20, 2.29 and 2.36 Å; nearest metal Ga at 2.96 Å", "moved_from_there_Å": 0.32, "s_electrons_gained_in_r²SCAN": 0.12, "in_the_perfect_film_in_r²SCAN": {"C_Q_MHz": 131, "η": 0.4}, "C_Q_MHz": {"r²SCAN": 126, "LAK": 135, "HSE06": 136}, "η": {"r²SCAN": 0.79, "LAK": 0.79, "HSE06": 0.82}}, {"nucleus": "¹¹⁵In of atom 27", "is": "a metal with a share of the trapped electrons", "neighbours": "O at 2.17, 2.24, 2.26, 2.27 and 2.31 Å; nearest metal In at 3.09 Å", "from_the_defect_Å": 1.74, "in_the_perfect_film": "O at 2.08, 2.12, 2.13, 2.18, 2.20 and 2.31 Å; nearest metal Ga at 2.87 Å", "moved_from_there_Å": 0.37, "s_electrons_gained_in_r²SCAN": 0.09, "in_the_perfect_film_in_r²SCAN": {"C_Q_MHz": 232, "η": 0.48}, "C_Q_MHz": {"r²SCAN": 182, "LAK": 191, "HSE06": 195}, "η": {"r²SCAN": 0.37, "LAK": 0.31, "HSE06": 0.35}}], "other_atoms_within_4_Å": {"columns": "the atom (and its neighbours), its distance from the defect in Å, C_Q in MHz in the perfect film in r²SCAN, the same here in r²SCAN, LAK and HSE06, and η here in r²SCAN", "rows": ["Ga 42 (4 O) 2.61 13.4 22.6 22.7 23.3 0.57", "O 96 (In3Zn) 2.68 -2.40 -2.23 -2.19 -2.26 0.55", "O 76 (In3Ga) 2.74 -1.92 -1.36 -1.31 -1.37 0.28", "O 92 (InGa2) 2.77 5.51 5.89 5.45 6.14 0.50", "O 117 (In3Ga) 2.91 -1.49 -1.21 -1.23 -1.31 0.23", "O 145 (In2Ga) 2.99 4.34 4.83 4.42 5.07 0.56", "Ga 53 (4 O) 3.05 -20.5 -20.6 -20.5 -21.5 0.55", "O 163 (In3Ga) 3.06 3.12 3.85 3.52 4.05 0.28", "O 141 (Ga3) 3.07 5.18 5.11 4.76 5.29 0.43", "O 88 (In2Ga2, was In2Ga) 3.21 2.85 -2.88 -2.75 -2.95 0.68", "O 168 (In2Ga) 3.30 5.11 4.47 4.19 4.68 0.32", "Ga 40 (4 O) 3.35 22.0 -22.6 -22.7 -23.8 0.54", "Zn 62 (4 O) 3.51 22.8 24.2 24.7 24.6 0.10", "O 124 (In4) 3.53 1.31 1.80 1.71 2.08 0.62", "In 4 (6 O) 3.62 -286 -324 -321 -341 0.54", "In 2 (6 O) 3.62 -248 -208 -207 -218 0.29", "O 159 (GaZn2) 3.80 5.41 5.51 5.07 5.72 0.70", "In 12 (6 O) 3.81 -153 -161 -160 -168 0.30"]}, "run_times": ["r²SCAN ground state, with core levels and field gradients, in VASP, 2 runs (173 to 174 atoms): 596 to 663 s each on 16 vCPUs (Intel Xeon).", "LAK ground state, with core levels and field gradients, in VASP (173 atoms): 717 s on 16 vCPUs (Intel Xeon).", "HSE06 ground state, with core levels and field gradients, in VASP (173 atoms): 3,397 s on 16 vCPUs (AMD EPYC)."]}